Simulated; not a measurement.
{"formula": "Ca3Rh6Si5", "space_group": "Pmmn", "property": "Bader charges", "method": {"name": "r²SCAN, with Bader's analysis of the density", "program": "our DFT code", "known_error": "In our tests on over 100 crystals, our DFT code's and VASP's mean charges of an element differed by 0.01 e in the median, and by about 0.3 e at most, in perchlorates, where our DFT code's match a calculation with all the electrons."}, "notes": ["Sites are numbered by element in the order of the structure's list, and are given only where an element's atoms differ by 0.05 e or more.", "A Bader charge is not an oxidation state: in a salt it's usually smaller, and in an alloy it also counts how the atoms share the space.", "Our own script averages the atoms' charges, and gives any maximum of the density on a bond between two like atoms of a non-metal or metalloid to those atoms.", "Electrons between the atoms, as in an electride, count as an atom's unless the density has a maximum there."], "values": {"mean_charges_e": {"Ca": 1.4, "Rh": -1.04, "Si": 0.41}, "charges_of_unlike_sites_e": {"Rh1": -0.93, "Rh2": -1.13, "Rh3": -1.04, "Rh4": -1.06, "Si1": 0.46, "Si2": 0.37, "Si3": 0.43}, "mean_basin_volumes_Å3": {"Ca": 12.7, "Rh": 20.6, "Si": 15.4}}, "structure": {"origin_choice": 2, "cell": {"a": 3.925, "b": 12.513, "c": 9.726}, "sites": [["Ca", "2a", 0.25, 0.25, 0.2408], ["Ca", "4e", 0.25, 0.5994, 0.2493], ["Rh", "2b", 0.25, 0.75, 0.0093], ["Rh", "2b", 0.25, 0.75, 0.5303], ["Rh", "4e", 0.25, 0.0805, 0.4881], ["Rh", "4e", 0.25, 0.5506, 0.9], ["Si", "2a", 0.25, 0.25, 0.5913], ["Si", "4e", 0.25, 0.1242, 0.9924], ["Si", "4e", 0.25, 0.5731, 0.6496]], "relaxed_in": "r²SCAN", "starting_structure": "a calculated one from the Alexandria database"}, "ground_state": {"method": "r²SCAN", "program": "our DFT code", "energy_above_hull_meV_per_atom": 69, "magnetic_order": "none"}, "run_times": {"this_property": ["Our DFT code, r²SCAN single point with Bader charges (28 atoms, 192 k-points): 55 s on 16 vCPUs (Intel Xeon)."]}}